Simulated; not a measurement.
{"formula": "La2Mg3", "space_group": "P4/mmm", "property": "Bader charges", "method": {"name": "r²SCAN, with Bader's analysis of the density", "program": "our DFT code", "known_error": "In our tests on over 100 crystals, our DFT code's and VASP's mean charges of an element differed by 0.01 e in the median, and by about 0.3 e at most, in perchlorates, where our DFT code's match a calculation with all the electrons."}, "notes": ["Sites are numbered by element in the order of the structure's list, and are given only where an element's atoms differ by 0.05 e or more.", "A Bader charge is not an oxidation state: in a salt it's usually smaller, and in an alloy it also counts how the atoms share the space.", "Our own script averages the atoms' charges, and gives any maximum of the density on a bond between two like atoms of a non-metal or metalloid to those atoms.", "Electrons between the atoms, as in an electride, count as an atom's unless the density has a maximum there."], "caution": "The crystal's structure or ground state is in some doubt; see the notes after the results.", "values": {"mean_charges_e": {"La": 0.64, "Mg": -0.43}, "charges_of_unlike_sites_e": {"Mg1": 0.04, "Mg2": -0.62, "Mg3": -0.39, "Mg4": -0.59}, "mean_basin_volumes_Å3": {"La": 32.5, "Mg": 28.3}}, "structure": {"cell": {"a": 3.91, "c": 19.6}, "sites": [["La", "2g", 0, 0, 0.1917], ["La", "2g", 0, 0, 0.3955], ["Mg", "1a", 0, 0, 0], ["Mg", "1d", 0.5, 0.5, 0.5], ["Mg", "2h", 0.5, 0.5, 0.0831], ["Mg", "2h", 0.5, 0.5, 0.2934]], "relaxed_in": "r²SCAN", "starting_structure": "a calculated one from the Alexandria database"}, "ground_state": {"method": "r²SCAN", "program": "our DFT code", "energy_above_hull_meV_per_atom": 53, "magnetic_order": "ferrimagnetic", "kind_of_order_is_decided_in_this_method": false}, "notes_on_the_results": {"notes": ["The remaining notes are on the crystal's structure and ground state.", "The magnetic order is undecided, since the lowest states are too close to rank with confidence. DFT often gives a metal weak moments that the real one lacks, so this one's may not be real."]}, "run_times": {"this_property": ["Our DFT code, r²SCAN single point with Bader charges (10 atoms, 324 k-points, spin-polarised): 36 s on 16 vCPUs (AMD EPYC)."]}}